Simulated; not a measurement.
{"formula": "V5O9", "space_group": "P-1", "property": "a calculation that gave no result", "of": {"calculation": "a search for hops in a learned potential", "settings": {"ion": "O", "by": "interstitial"}}, "method": {"name": "a search for hops in a learned potential, for the crystal as relaxed in r²SCAN+U (U = 1 eV on V)", "program": "UPET 0.3.1, and the DFT code"}, "notes": ["The remaining notes are on the crystal's structure and ground state.", "r²SCAN+U can choose the wrong magnetic order, or give one to a crystal that really has none."], "caution": "The crystal's structure or ground state is in some doubt; see the notes after the results.", "structure": {"cell": {"a": 5.5, "b": 6.962, "c": 8.405, "alpha": 70.55, "beta": 74.75, "gamma": 71.83}, "sites": [["V", "1a", 0, 0, 0], ["V", "1c", 0, 0.5, 0], ["V", "2i", 0.2659, 0.1832, 0.5754], ["V", "2i", 0.2781, 0.6776, 0.5833], ["V", "2i", 0.3599, 0.6634, 0.1962], ["V", "2i", 0.3594, 0.1449, 0.2125], ["O", "2i", 0.0281, 0.688, 0.756], ["O", "2i", 0.0636, 0.7022, 0.4194], ["O", "2i", 0.0907, 0.696, 0.0789], ["O", "2i", 0.2526, 0.9631, 0.136], ["O", "2i", 0.2873, 0.9961, 0.7942], ["O", "2i", 0.3113, 0.9643, 0.4647], ["O", "2i", 0.3718, 0.3498, 0.9772], ["O", "2i", 0.4087, 0.3488, 0.3269], ["O", "2i", 0.419, 0.3679, 0.633]], "relaxed_in": "r²SCAN+U (U = 1 eV on V)", "starting_structure": "a measured one from the Crystallography Open Database"}, "ground_state": {"method": "r²SCAN+U", "program": "dft", "energy_above_hull_meV_per_atom": 1, "magnetic_order": "ferromagnetic"}, "notes_on_the_results": {"notes": ["No barrier is given for interstitial O, since the search in the learned potential failed to reach the saddle of a hop that may decide the barrier. So DFT had no sound path to calculate. The search ran in the learned potential PET-OMat, in a supercell of 112 atoms that repeats every 10.5 Å, with the crystal's lattice held. The interstitial and its saddles were then relaxed again in a cell of 224 atoms (11.0 Å), whose energies are given. In PET-OMat the perfect supercell is slightly unstable: relaxed from small random shifts, its atoms end up to 0.12 Å from their sites, and its energy falls by 1.7 meV per atom, or 0.19 eV in all. The hops are those of the distorted supercell, with one of each kind standing for the rest. The interstitial can rest in several forms. The lowest turned up only along one of the paths, and is at (0.95, 0.08, 0.35), with 3 V at 1.82 to 2.09 Å and 5 O at 2.20 to 2.46 Å. Form A, which is 0.17 eV higher, is at (0.95, 0.07, 0.35), with 3 V at 1.83 to 2.10 Å and 5 O at 2.17 to 2.47 Å. Form B, which is 0.20 eV higher, is at (0.66, 0.40, 0.18), with 3 V at 1.94 to 2.01 Å and 3 O at 2.08 to 2.19 Å. Form C, which is 0.22 eV higher, is a pair of O atoms 2.14 Å apart that share one O3 site. Form D, which is 0.45 eV higher, is at (0.05, 0.13, 0.44), with 3 V at 1.84 to 2.03 Å and 4 O at 2.01 to 2.34 Å. Form E, which is 0.47 eV higher, is at (0.00, 0.06, 0.56), with 2 V at 1.85 to 1.93 Å and 3 O at 2.11 to 2.23 Å. Form G, which is 0.61 eV higher, is at (0.04, 0.44, 0.64), with 3 V at 1.87 to 2.16 Å and 5 O at 2.15 to 2.45 Å. Form H, which is 0.74 eV higher, is a pair of O atoms 2.07 Å apart that share one O2 site. Form F is 0.46 eV higher. Energies are counted from the interstitial's lowest form. The interstitial's lowest hops are one from form A to form E, of 0.95 Å, with its saddle at 0.47 eV; one from form B to form D, in which 2 atoms move together, by 2.66 and 1.62 Å, at 0.59 eV; one from form A to form E, of 1.78 Å, at 0.59 eV; one from form B to form E, in which 2 atoms move, but not in step, by 2.67 and 1.81 Å, at 0.71 eV; one from form E to form H, in which 2 atoms move together, by 0.98 and 0.81 Å, at 0.75 eV. Of 80 candidate hops, 30 were followed to a saddle. The search dropped 9 of the 80 beforehand, for lying over about 5 eV halfway or for sliding to another resting place. As the potential relaxes them, without DFT, the hops that it followed to a saddle cross the crystal along [0 1 −1] at 0.82 eV, which is at best an upper limit. That figure doesn't count as a value. Halfway along, and roughly relaxed by the potential in the smaller cell, 2 hops whose saddles weren't reached lie at 0.53 eV and 0.57 eV. The search broke down there, so that is no result. Their bands had their highest images at 1.86 eV and 2.47 eV when given up, which is no result either. Every barrier, place, length and energy here, but the perfect crystal's, comes from structures that the learned potential relaxed and DFT didn't. Fixed settings of the search for hops, unless a run says otherwise: BFGS relaxes the defect's forms to 0.015 eV/Å or for 150 steps, whichever comes first. Each hop is first relaxed halfway along, in up to 5 of the roomiest ways past the atoms in between. Only hops that may bear on a barrier, and a few more, get a band, by one of those ways. Another way gets one only if its middle lies below that band's top, so a lower way can be missed. A band starts with 5 to 9 images between its ends, and has springs of 1 eV/Å² and the improved tangent. FIRE moves it to 0.3 eV/Å or for 25 steps, and then, with its top image climbing and looser limits for the others, to 0.04 eV/Å or for 80 steps. A band that passes a resting place is split there. A top image that hasn't settled is then moved on its own, by BFGS. A hop is given up if its ends relax to other places, if over 0.12 eV/Å is left on its top image, or if an atom jumps over 2.2 Å between images. In a larger cell BFGS relaxes each form and saddle to 0.01 eV/Å or for 110 steps, with a saddle kept from moving along its unstable mode, or along its band if none is found. It counts as lost there if its fastest atom's distance to one of its 4 nearest neighbours changes by over 0.3 Å. Any band still running 120 minutes into the search is stopped, and so is any relaxation at 180 minutes. Fixed settings of the denser bands in PET-OMat: up to 12 hops that still have no saddle, and may decide the easiest path or the barrier that was asked for, get such bands from two starts, and keep the lower. Those have 7 to 35 images between their ends, whatever number the run has set, and springs of 5 eV/Å². FIRE moves them whole for up to 250 steps, and only then do their top images climb, by BFGS. They are given up 220 minutes into the search, and in this potential the search's other two limits on time are 180 minutes longer than usual. Within one search, any second potential only recalculates the energies, with no atom moved, and its figures aren't given here.", "The remaining notes are on the crystal's structure and ground state.", "The crystal comes out as a metal with its U, which suits insulators: a U favours moments, and an order of charges or orbitals that would open a gap can be missed."]}, "run_times": {"this_calculation": ["The learned potential PET-OMat, relaxations and nudged elastic bands for an interstitial's hops, then single points of the smaller cell in MACE-MPA-0 (113 atoms, at least 30 paths, minima and saddles relaxed again with 225 atoms): 4.3 h on 16 vCPUs (AMD EPYC)."]}}